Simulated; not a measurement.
{"formula": "BaY2Si2O7F2", "space_group": "P-1", "property": "point defect", "of": {"defect": "Ba vacancy"}, "method": {"name": "HSE06 supercell at one k-point, with the atoms held where r²SCAN left them after a search in PBEsol, and corrected for its size", "program": "VASP 6.6.1, with our DFT code for the band gap and the permittivities, and pydefect 0.10.1 for the correction", "known_error": "This sort of defect wasn't checked systematically, but donors' levels deeper than 0.1 eV were 0.3 eV from measured ones on average, and anion vacancies' 0.5 eV; it binds localised holes less deeply than our study in r²SCAN, by up to 2 eV in the widest gaps."}, "notes": ["Charges from +2 to −2 were calculated, in a supercell of 84 atoms whose images lie 10.0 Å apart. There, at one mean-value k-point, away from Γ, VASP relaxed 51 defect structures with PBEsol, and then, with r²SCAN, the best at each charge that the defect held. A relaxation stops, often at its first step in the second functional, once it is predicted to gain under 4 meV more in the first or 8 meV in the second, and that gain is counted. One that runs out of steps may have up to 50 meV left. The size correction (after Kumagai and Oba) uses a static permittivity of 9.1 to 10.8 by axis.", "Only the nearest neighbours are listed, so longer bonds may be left out.", "The remaining notes are on the crystal's structure and ground state.", "The gap in r²SCAN is typically 20 to 30% too narrow, by our tests."], "caution": "Some of these results are doubtful; see the notes after them.", "values": {"host_band_gap_eV": 6.93, "stable_charges": [2, 0, -1, -2], "further_charges_may_be_stable": true, "transition_levels": [{"charges": "+2/0", "above_valence_band_eV": 0.72, "below_conduction_band_eV": 6.21}, {"charges": "0/-1", "above_valence_band_eV": 1.05, "below_conduction_band_eV": 5.88}, {"charges": "-1/-2", "above_valence_band_eV": 1.24, "below_conduction_band_eV": 5.69}]}, "structure": {"cell": {"a": 5.168, "b": 6.842, "c": 11.744, "alpha": 92.96, "beta": 102.14, "gamma": 111.48}, "sites": [["Ba", "2i", 0.094, 0.3803, 0.2497], ["Y", "2i", 0.1729, 0.2017, 0.624], ["Y", "2i", 0.3166, 0.1948, 0.9559], ["Si", "2i", 0.2722, 0.9321, 0.218], ["Si", "2i", 0.372, 0.7516, 0.5656], ["O", "2i", 0.0215, 0.2737, 0.7909], ["O", "2i", 0.1272, 0.8534, 0.5558], ["O", "2i", 0.1722, 0.0587, 0.1168], ["O", "2i", 0.2942, 0.554, 0.6399], ["O", "2i", 0.3171, 0.0689, 0.3476], ["O", "2i", 0.4253, 0.7027, 0.4395], ["O", "2i", 0.448, 0.1183, 0.7846], ["F", "2i", 0.2862, 0.8261, 0.9457], ["F", "2i", 0.346, 0.4817, 0.0705]], "relaxed_in": "r²SCAN", "starting_structure": "a measured one from the Crystallography Open Database"}, "ground_state": {"method": "r²SCAN", "program": "our DFT code", "energy_above_hull_meV_per_atom": 0, "magnetic_order": "none"}, "notes_on_the_results": {"notes": ["VASP then ran HSE06 on five of the defect's structures and on the perfect cell, with the atoms held. Those are the states that were stable in r²SCAN or might become so, and the hybrid hasn't tested any other charge. The valence-band top is the perfect cell's highest level, moved by r²SCAN's step from its k-point to the true top, and the gap of 6.9 eV is HSE06's by our DFT code.", "As the Fermi level rises through the gap, the defect's charge goes from +2 to 0, then −1, then −2. (+2/0) lies 0.72 eV above the valence-band top and 6.21 eV below the conduction-band bottom. It takes more than one electron at once, but there the charge +1 lies 0.04 eV higher, so near that a negative U isn't shown. (0/−1) lies 1.05 eV above the valence-band top and 5.88 eV below the conduction-band bottom. (−1/−2) lies 1.24 eV above the valence-band top and 5.69 eV below the conduction-band bottom.", "Counting from the valence-band top, the study from r²SCAN's energies, in the same gap, has (+2/−1) unsettled at 0.44 eV; (−1/−2) at 2.00 eV. That study's energy at a charge of −1 isn't plain r²SCAN's, whose self-interaction tends to spread a carrier. The trapped hole's energy is taken from its orbital, as calculated in the same structure without that carrier. Not all of that study's levels are settled.", "At a charge of −2, its 2 nearest F (at first 2.62 to 2.69 Å away) move about 0.1 Å outwards, and its 7 nearest O (at first 2.69 to 3.04 Å away) move about 0.1 Å outwards. At a charge of −1, with one unpaired electron and 67% of the atoms' spin on one O, its 2 nearest F (at first 2.62 to 2.69 Å away) move about 0.1 Å outwards, and its 7 nearest O (at first 2.69 to 3.04 Å away) move about 0.1 Å outwards. At a charge of 0, one O atom nearby moves 1.9 Å, and then has 1 O at 1.48 Å and 1 Si at 1.71 Å, while one other O atom moves 1.7 Å towards the site. At a charge of +2, one O atom nearby moves 2.2 Å, and then has 2 O at 1.46 to 1.49 Å.", "At a charge of +1, HSE06 leaves a force of 1.4 eV/Å, net of any in the perfect cell, on an atom of a localised state that misses being stable by 0.04 eV, so that state might gain up to some tenths of an eV by relaxing. With self-interaction taken out, the study in r²SCAN traps a hole 2.00 eV from the valence-band top, at a charge of −1. Methods can differ by half an eV or more on such a carrier, even on one structure.", "At a charge of +2 and 0 at least one starting structure didn't settle, or rearranged the whole cell, and is left out. At a charge of 0 or above, the vacancy's holes can bond the anions around it in many ways. So further starting structures brought those anions together, or moved one towards the empty site. The most promising new structures, if any, were also relaxed in r²SCAN, and count where it finds them clearly lower. A still lower one isn't ruled out.", "The charge −1 is stable by only 0.09 eV, which is within this method's error, so it may not be stable at all. HSE06 often makes so wide a gap too narrow, by a few tenths of an eV or, in the widest, by over 2 eV, so levels may lie further from one edge or both than is given, and one just inside the true gap may be missed."]}, "run_times": {"this_property": ["Our DFT code, r²SCAN single point (28 atoms, 30 k-points): 21 s on 4 vCPUs (Intel Xeon Platinum 8488C).", "Our DFT code, HSE06 single point with band energies (28 atoms, 18 k-points, bands at 1 k-point): 2.9 min on 16 vCPUs (AMD EPYC).", "Our DFT code, r²SCAN single point with band energies (28 atoms, 72 k-points, bands at 4 k-points): 14 s on 16 vCPUs (AMD EPYC).", "Our DFT code, r²SCAN DFPT Γ-point phonons, permittivity and Born charges with their ground state (28 atoms, 30 k-points, further k-points of its own for the field's response): 90 s on 16 vCPUs (AMD EPYC).", "pydefect, finite-size charge corrections, 41 runs: 2 to 4 s each on 4 vCPUs, summing to 96 s.", "Its runs, timed or not, include those on the perfect crystal, and the semilocal search for the defect's structures."]}}